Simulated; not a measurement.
{"formula": "ZrIr3B4", "space_group": "P6_3/m", "property": "surface energy and work function", "of": {"face": "(1 1 -2 0)", "terminations": ["half a plane of B, with half a plane of Ir at 0.34 Å and Ir at 1.21 Å beneath it as cut", "B, with half a plane of Ir at 0.22 Å, half a plane of B at 0.58 Å and 2 Ir at 0.93 Å beneath it as cut"]}, "method": {"name": "r²SCAN on a slab", "program": "dft", "known_error": "In our r²SCAN tests, work functions were 0.2 eV too low on average and up to 0.7 (37 faces of 16 crystals), and five elements' mean surface energies within 21% of measurement; compounds' are untested."}, "notes": ["The surface stress is rough: in our test on one face of a metal, it went from 0.8 to 1.9 N/m with the mesh and the thickness.", "The cut isn't flat, but goes round some atoms.", "The slab's two sides differ, so its energy and stress are their means, and any pair of numbers is in the order of the terminations.", "The slab is bare and stoichiometric. A learned potential (PET-OMat) chose its cut and starting positions, from which r²SCAN relaxed it, with its middle held. A reconstruction may have been missed, and no other thickness was tried.", "The values leave out spin–orbit coupling."], "values": {"mean_surface_energy_J_per_m2": 2.4, "work_function_eV": [4.78, 5.04], "mean_tensile_surface_stress_averaged_over_directions_N_per_m": 3.2, "outer_atoms_move_out_from_slab_middle_A": [{"B": -0.18}, {"B": -0.1}]}, "structure": {"cell": {"a": 7.585, "c": 3.527}, "sites": [["Zr", "2c", "1/3", "2/3", 0.25], ["Ir", "6h", 0.3309, 0.074, 0.25], ["B", "2b", 0, 0, 0], ["B", "6h", 0.4474, 0.3967, 0.25]], "relaxed_in": "r²SCAN", "starting_structure": "a calculated one from the Materials Project", "slab": {"atoms": 48, "thickness_A": 11.4, "surface_cell": {"a": 3.53, "b": 13.14, "gamma": 90.0}}}, "ground_state": {"method": "r²SCAN", "program": "dft", "energy_above_hull_meV_per_atom": 4, "magnetic_order": "none"}, "notes_on_the_results": {"notes": ["The cut breaks 25.9 Ir–B (2.15 to 2.45 Å), 17.3 Ir–Ir (2.88 Å), 10.8 Zr–B (2.59 to 2.63 Å) and 10.8 Zr–Ir (2.91 to 3.10 Å) bonds per nm², besides 4.3 B–B (2.23 Å) contacts, for the two new faces together.", "Another cut of this face gives 2.49 J/m², as the mean of its two sides."]}, "run_times": {"this_property": ["The learned potential PET-OMat, first guess at the structure, which DFT may not use (16 atoms): 7 s on 4 vCPUs (AMD EPYC).", "The learned potential PET-OMat, screening and relaxations of candidate slabs, 5 runs: from 92 s (at most 112 atoms, 1 face) to 3.8 min (at most 200 atoms, 2 faces) on 16 vCPUs (AMD EPYC), summing to 14 min.", "r²SCAN relaxation in a fixed cell, 5 runs (cell with vacuum): from 51 s (32 atoms, 55 k-points, 7 steps) to 3.6 min (96 atoms, 15 k-points, 11 steps) on 16 vCPUs (AMD EPYC), summing to 8.8 min.", "r²SCAN single point, 9 runs: from 9 s (16 atoms, 1,216 k-points) to 2.7 min (96 atoms, 40 k-points, cell with vacuum) on 16 vCPUs (AMD EPYC), summing to 10 min.", "Together these used 8.8 vCPU-hours.", "These runs were for 5 cuts of its faces together."]}}